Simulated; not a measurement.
{"series": "Core levels after adsorption of the monoaminosilanes on dried amorphous SiO₂, with strained, exposed Si and 1.4 free OH per nm²", "what_changes": "the amino group", "about": "These values are gathered from the members' own records, and the series may have further members that aren't given here. A pair of members is compared in the methods that have both. The methods disagree on it if two put it in opposite orders, each by more than any stated margin, and it's otherwise too close to tell if one is within that margin. Signs are counted likewise. A percentage is null where the mean size is within the margin. Agreement between methods doesn't show that they're right.", "quantities": [{"quantity": "Si 2p3/2 binding energy from the clean face's vacuum level, in eV", "methods_and_checks": ["Plane-wave PAW DFT in VASP 6.6.1, as the difference of total energies with and without a core hole, corrected on a surface for the hole's periodic images. Each functional takes the same structure, which r²SCAN+rVV10 in our DFT code relaxed, mostly from a learned potential's proposal. Each element's binding energies are tied to one measured line, so the functionals' agreement on their size shows little, and it's their changes between members that test them. The runs have a frozen core, and on our test molecules r²SCAN's 2p shifts of Al, Si, P and S were on average 6 to 7% larger than all-electron PySCF's, by up to 0.6 eV, and some metals' were off by as large a share or more. A small shift whose initial- and final-state parts nearly cancel can be off by a larger one. A member with unlike atoms of an element gives the sort that its note names. Unless the quantity names an element, that atom can be of another element from one member to the next, as the one that binds comes first. Outside metals each face has its own zero, its vacuum level, so a change of binding energy between faces includes that of their potentials, and spectra wouldn't show it as it stands. Members can differ in their site and coverage, and their own records have the known errors."], "members": [{"member": "SiH3(NiPr2)", "note": "2p3/2 of Si in SiH3(NiPr2), bonded to 3 H and N; its sort is unchecked against measurements", "r²SCAN": 107.34, "HSE06": 107.4, "PBEsol": 107.23}, {"member": "SiH3(NSi2H6)", "note": "2p3/2 of Si in SiH3(NSi2H6), bonded to 3 H and N; its sort is unchecked against measurements", "r²SCAN": 107.79, "HSE06": 107.83, "PBEsol": 107.65}], "agreement": {"margin": 0.1, "all methods": {"on_each_member's_sign": {"agree": 2, "disagree": 0}, "on_each_pair's_order": {"agree": 1, "disagree": 0}}, "HSE06 against r²SCAN": {"on_each_member's_sign": {"agree": 2, "disagree": 0}, "on_each_pair's_order": {"agree": 1, "disagree": 0}, "mean_difference": 0.05, "mean_absolute_difference_as_percent_of_the_mean_size": 0.0, "mean_absolute_difference_in_changes_between_members_as_percent_of_their_mean_size": 4.4}, "PBEsol against r²SCAN": {"on_each_member's_sign": {"agree": 2, "disagree": 0}, "on_each_pair's_order": {"agree": 1, "disagree": 0}, "mean_difference": -0.125, "mean_absolute_difference_as_percent_of_the_mean_size": 0.1, "mean_absolute_difference_in_changes_between_members_as_percent_of_their_mean_size": 6.7}}}, {"quantity": "shift of the named atom's line from the free molecule's, in eV", "methods_and_checks": ["Plane-wave PAW DFT in VASP 6.6.1, as the difference of total energies with and without a core hole, corrected on a surface for the hole's periodic images. Each functional takes the same structure, which r²SCAN+rVV10 in our DFT code relaxed, mostly from a learned potential's proposal. Each element's binding energies are tied to one measured line, so the functionals' agreement on their size shows little, and it's their changes between members that test them. The runs have a frozen core, and on our test molecules r²SCAN's 2p shifts of Al, Si, P and S were on average 6 to 7% larger than all-electron PySCF's, by up to 0.6 eV, and some metals' were off by as large a share or more. A small shift whose initial- and final-state parts nearly cancel can be off by a larger one. A member with unlike atoms of an element gives the sort that its note names. Unless the quantity names an element, that atom can be of another element from one member to the next, as the one that binds comes first. Outside metals each face has its own zero, its vacuum level, so a change of binding energy between faces includes that of their potentials, and spectra wouldn't show it as it stands. Members can differ in their site and coverage, and their own records have the known errors."], "members": [{"member": "SiH3(NiPr2)", "note": "2p3/2 of Si in SiH3(NiPr2), bonded to 3 H and N; counted from free SiH3(NiPr2)'s Si bonded to 3 H and N; its sort is unchecked against measurements", "r²SCAN": 0.92, "HSE06": 0.96, "PBEsol": 0.85}, {"member": "SiH3(NSi2H6)", "note": "2p3/2 of Si in SiH3(NSi2H6), bonded to 3 H and N; counted from free SiH3(NSi2H6)'s Si bonded to 3 H and N; its sort is unchecked against measurements", "r²SCAN": 0.63, "HSE06": 0.68, "PBEsol": 0.55}], "agreement": {"margin": 0.1, "all methods": {"on_each_member's_sign": {"agree": 2, "disagree": 0}, "on_each_pair's_order": {"agree": 1, "disagree": 0}}, "HSE06 against r²SCAN": {"on_each_member's_sign": {"agree": 2, "disagree": 0}, "on_each_pair's_order": {"agree": 1, "disagree": 0}, "mean_difference": 0.045, "mean_absolute_difference_as_percent_of_the_mean_size": 5.8, "mean_absolute_difference_in_changes_between_members_as_percent_of_their_mean_size": 3.4}, "PBEsol against r²SCAN": {"on_each_member's_sign": {"agree": 2, "disagree": 0}, "on_each_pair's_order": {"agree": 1, "disagree": 0}, "mean_difference": -0.075, "mean_absolute_difference_as_percent_of_the_mean_size": 9.7, "mean_absolute_difference_in_changes_between_members_as_percent_of_their_mean_size": 3.4}}}, {"quantity": "N 1s binding energy from the clean face's vacuum level, in eV", "methods_and_checks": ["Plane-wave PAW DFT in VASP 6.6.1, as the difference of total energies with and without a core hole, corrected on a surface for the hole's periodic images. Each functional takes the same structure, which r²SCAN+rVV10 in our DFT code relaxed, mostly from a learned potential's proposal. Each element's binding energies are tied to one measured line, so the functionals' agreement on their size shows little, and it's their changes between members that test them. The runs have a frozen core, and on our test molecules r²SCAN's 2p shifts of Al, Si, P and S were on average 6 to 7% larger than all-electron PySCF's, by up to 0.6 eV, and some metals' were off by as large a share or more. A small shift whose initial- and final-state parts nearly cancel can be off by a larger one. A member with unlike atoms of an element gives the sort that its note names. Unless the quantity names an element, that atom can be of another element from one member to the next, as the one that binds comes first. Outside metals each face has its own zero, its vacuum level, so a change of binding energy between faces includes that of their potentials, and spectra wouldn't show it as it stands. Members can differ in their site and coverage, and their own records have the known errors."], "members": [{"member": "SiH3(NiPr2)", "note": "1s of N in SiH3(NiPr2), bonded to 2 C and Si, and to Si of the surface; its sort is unchecked against measurements", "r²SCAN": 405.68, "HSE06": 405.84, "PBEsol": 405.78}, {"member": "SiH3(NSi2H6)", "note": "1s of N in SiH3(NSi2H6), bonded to 3 Si, and to Si of the surface; its sort is unchecked against measurements", "r²SCAN": 405.36, "HSE06": 405.42, "PBEsol": 405.41}], "agreement": {"margin": 0.1, "all methods": {"on_each_member's_sign": {"agree": 2, "disagree": 0}, "on_each_pair's_order": {"agree": 1, "disagree": 0}}, "HSE06 against r²SCAN": {"on_each_member's_sign": {"agree": 2, "disagree": 0}, "on_each_pair's_order": {"agree": 1, "disagree": 0}, "mean_difference": 0.11, "mean_absolute_difference_as_percent_of_the_mean_size": 0.0, "mean_absolute_difference_in_changes_between_members_as_percent_of_their_mean_size": 31.2}, "PBEsol against r²SCAN": {"on_each_member's_sign": {"agree": 2, "disagree": 0}, "on_each_pair's_order": {"agree": 1, "disagree": 0}, "mean_difference": 0.075, "mean_absolute_difference_as_percent_of_the_mean_size": 0.0, "mean_absolute_difference_in_changes_between_members_as_percent_of_their_mean_size": 15.6}}}, {"quantity": "shift from the substrate's own line, of a surface atom that the species has changed, in eV", "methods_and_checks": ["Plane-wave PAW DFT in VASP 6.6.1, as the difference of total energies with and without a core hole, corrected on a surface for the hole's periodic images. Each functional takes the same structure, which r²SCAN+rVV10 in our DFT code relaxed, mostly from a learned potential's proposal. Each element's binding energies are tied to one measured line, so the functionals' agreement on their size shows little, and it's their changes between members that test them. The runs have a frozen core, and on our test molecules r²SCAN's 2p shifts of Al, Si, P and S were on average 6 to 7% larger than all-electron PySCF's, by up to 0.6 eV, and some metals' were off by as large a share or more. A small shift whose initial- and final-state parts nearly cancel can be off by a larger one. A member with unlike atoms of an element gives the sort that its note names. Unless the quantity names an element, that atom can be of another element from one member to the next, as the one that binds comes first. Outside metals each face has its own zero, its vacuum level, so a change of binding energy between faces includes that of their potentials, and spectra wouldn't show it as it stands. Members can differ in their site and coverage, and their own records have the known errors."], "members": [{"member": "SiH3(NiPr2)", "note": "2p3/2 of surface Si bonded to 4 O, and to N of the species; its sort is unchecked against measurements", "r²SCAN": 0.24, "HSE06": 0.28, "PBEsol": 0.22}, {"member": "SiH3(NSi2H6)", "note": "2p3/2 of surface Si bonded to 4 O, and to N of the species; its sort is unchecked against measurements", "r²SCAN": 0.46, "HSE06": 0.49, "PBEsol": 0.42}], "agreement": {"margin": 0.1, "all methods": {"on_each_member's_sign": {"agree": 2, "disagree": 0}, "on_each_pair's_order": {"agree": 1, "disagree": 0}}, "HSE06 against r²SCAN": {"on_each_member's_sign": {"agree": 2, "disagree": 0}, "on_each_pair's_order": {"agree": 1, "disagree": 0}, "mean_difference": 0.035, "mean_absolute_difference_as_percent_of_the_mean_size": 10.0, "mean_absolute_difference_in_changes_between_members_as_percent_of_their_mean_size": 4.5}, "PBEsol against r²SCAN": {"on_each_member's_sign": {"agree": 2, "disagree": 0}, "on_each_pair's_order": {"agree": 1, "disagree": 0}, "mean_difference": -0.03, "mean_absolute_difference_as_percent_of_the_mean_size": 8.6, "mean_absolute_difference_in_changes_between_members_as_percent_of_their_mean_size": 9.1}}}]}